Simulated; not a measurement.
{"formula": "FeCoP6", "space_group": "C2/m", "property": "Bader charges", "method": {"name": "r²SCAN, with Bader's analysis of the density", "program": "our DFT code", "known_error": "In our tests on over 100 crystals, our DFT code's and VASP's mean charges of an element differed by 0.01 e in the median, and by about 0.3 e at most, in perchlorates, where our DFT code's match a calculation with all the electrons."}, "notes": ["Sites are numbered by element in the order of the structure's list, and are given only where an element's atoms differ by 0.05 e or more.", "A Bader charge is not an oxidation state: in a salt it's usually smaller, and in an alloy it also counts how the atoms share the space.", "Our own script averages the atoms' charges, and gives any maximum of the density on a bond between two like atoms of a non-metal or metalloid to those atoms.", "Electrons between the atoms, as in an electride, count as an atom's unless the density has a maximum there.", "The remaining notes are on the crystal's structure and ground state.", "r²SCAN puts the magnetic metals Cr, Fe and Co too low in energy beside many of their compounds, so one that has been made can seem unstable, most of all where that element is among its competing phases.", "r²SCAN can give a metal moments that are too large, or that the real one lacks, and can choose the wrong order."], "caution": "The crystal's structure or ground state is in some doubt; see the notes after the results.", "structure": {"cell": {"a": 10.89, "b": 7.73, "c": 7.731, "beta": 134.72}, "sites": [["Fe", "4e", 0.25, 0.25, 0], ["Co", "4f", 0.25, 0.25, 0.5], ["P", "4i", 0.1465, 0, 0.7924], ["P", "4i", 0.1526, 0, 0.5079], ["P", "8j", -0.0009, 0.3547, 0.649], ["P", "8j", 0.1451, 0.1497, 0.1462]], "relaxed_in": "r²SCAN", "starting_structure": "a calculated one from the Alexandria database"}, "values": {"mean_charges_e": {"Fe": 0.43, "Co": 0.2, "P": -0.11}, "charges_of_unlike_sites_e": {"P1": -0.15, "P2": -0.06, "P3": -0.11, "P4": -0.11}, "mean_basin_volumes_Å3": {"Fe": 10.1, "Co": 10.4, "P": 15.8}}, "ground_state": {"method": "r²SCAN", "program": "our DFT code", "energy_above_hull_meV_per_atom": 47, "magnetic_order": "antiferromagnetic", "kind_of_order_is_decided_in_this_method": false}, "notes_on_the_results": {"notes": ["The remaining notes are on the crystal's structure and ground state.", "The magnetic order is undecided, since the lowest states are too close to rank with confidence.", "The ground state's bands, in r²SCAN, touch or overlap only slightly, and that functional can close a real gap."]}, "run_times": {"this_property": ["Our DFT code, r²SCAN single point with Bader charges (32 atoms, 224 k-points, spin-polarised): 2.1 min on 16 vCPUs (AMD EPYC)."]}}